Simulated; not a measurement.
{"material": "amorphous Hf₆₃Zr₂₀Al₁₇ oxide", "family": "amorphous high-κ oxides", "design": {"base": "Hf", "second": "Al", "second_percent": 17, "third": "Zr", "third_percent": 20, "fourth": null, "fourth_percent": 0, "nitrogen": 0}, "nominal_atomic_percent": {"Al": 5.83, "Hf": 21.61, "O": 65.69, "Zr": 6.86}, "method": "One cell of this glass, which learned potentials quenched from the melt and DFT then relaxed. One cell's values scatter about the glass's. Springs kept the hot anions from pairing. So fast a quench leaves more disorder than a real glass has, and the composition may really crystallise or unmix. VASP then calculated the cells in r²SCAN+rVV10 at one k-point, without spin. A cell counts as relaxed if no force is over 0.15 eV/Å. A learned potential proposes how the ions follow a strain or a field, and directions in which it slides are pinned. That can leave one cell's modulus a fifth too high. The moduli are Voigt's averages, an upper bound. Neighbours are counted within 1.32 times the cation's usual distance to its three nearest anions, and their means are over the cations. The mean bond length averages each kind of bond's median. The formation energy is from the elements' crystals and molecules, whose runs had their own cutoff and k-meshes, with no correction. The electrons' responses are plain r²SCAN's. The spectrum is of independent electrons on a finer mesh, with the empty bands raised by HSE06's shift. Tauc's line is fitted where α is 30,000 to 200,000 per cm, and no gap is given where it ends well below the cells' lowest transitions. The index is at 633 nm, from ε∞ in a finite field, with that spectrum's dispersion.", "check_against_measurements": {"summary": "Against measurements on dense films and bulk glasses of oxides and oxynitrides, this method's mean error, and its root-mean-square error in a change, were: density 1% low and 5% (45 cases); Young's modulus 18% low and 21% (29 cases); index 1% high and 3% (34 cases); dielectric constant κ 3% low and 37% (76 cases); Tauc gap 13% low and 23% (31 cases, and 1 with no value). Over amorphous materials of all sorts, they were 1% high and 2% for 50 bond lengths, and 1% high and 13% for 53 coordination numbers. No formation energy or thermal conductivity was compared.", "properties": {"density": {"bar": "met", "least_change_taken_as_resolved": "12%"}, "Young's modulus": {"bar": "missed, with an error in a change of 21% (23% among films), against a bar of 11% and 64% for predicting no change", "least_change_taken_as_resolved": "26%"}, "refractive index": {"bar": "missed, with an error in a change of 4.1% among films, against a bar of 3.5% and 19% for predicting no change", "least_change_taken_as_resolved": "7%"}, "dielectric constant κ": {"bar": "missed, with an error in a change of 37% (45% among films), against a bar of 15% and 90% for predicting no change", "least_change_taken_as_resolved": "57%"}, "Tauc gap": {"bar": "missed, with an error in a change of 23%, against a bar of 9% and 39% for predicting no change", "least_change_taken_as_resolved": "26%"}, "mean bond length": {"bar": "missed, with an error in a change of 2.7% among films, against a bar of 2% and 22% for predicting no change", "least_change_taken_as_resolved": "4%"}, "mean coordination number": {"bar": "missed, with an error in a change of 13% (15% among films), against a bar of 10% and 69% for predicting no change", "least_change_taken_as_resolved": "17%"}}}, "atoms_in_the_cell": {"Al": 6, "Hf": 22, "O": 67, "Zr": 7}, "density_g_per_cm3": 7.705, "youngs_modulus_gpa": 123.296, "mean_coordination": 6.086, "mean_bond_length_angstrom": 2.065, "formation_energy_ev_per_atom": -3.616, "static_dielectric_constant": 18.718, "refractive_index": 2.052, "tauc_gap_ev": 5.251, "bulk_modulus_gpa": 134.098, "shear_modulus_gpa": 45.775, "electronic_dielectric_constant": 4.089, "hse06_gap_between_levels_at_gamma_ev": 5.138, "failures": [], "structure_from_the_learned_potential": {"cubic_cell_side_angstrom": 10.781, "positions_angstrom": {"Al": [[3.987, 5.246, 0.829], [6.669, 5.861, 7.582], [4.472, 8.894, 4.492], [8.706, 8.75, 1.475], [3.288, 9.251, 8.382], [3.877, 8.954, 0.974]], "Hf": [[6.317, 9.338, 7.305], [1.047, 3.171, 1.417], [0.947, 6.279, 0.51], [0.109, 1.875, 4.449], [0.656, 5.263, 4.139], [8.478, 1.469, 7.578], [8.62, 4.885, 2.167], [9.164, 8.987, 8.925], [3.169, 6.959, 3.02], [0.815, 9.135, 3.354], [9.28, 7.243, 5.666], [6.583, 6.938, 10.32], [2.794, 0.399, 5.687], [5.787, 1.517, 4.959], [6.307, 6.732, 3.054], [8.378, 4.056, 5.339], [8.635, 10.385, 5.133], [3.66, 4.797, 8.638], [10.522, 1.451, 10.025], [3.48, 6.731, 6.086], [1.145, 9.629, 0.091], [8.411, 1.362, 2.241]], "O": [[9.308, 10.288, 7.244], [7.253, 0.586, 3.86], [2.548, 10.653, 7.561], [9.759, 0.34, 3.481], [2.195, 9.514, 1.851], [7.812, 5.835, 6.268], [2.293, 4.782, 1.164], [8.202, 3.747, 0.603], [7.415, 10.079, 8.98], [1.516, 0.664, 10.165], [7.88, 7.957, 2.8], [0.202, 3.427, 10.3], [5.111, 3.383, 8.642], [6.759, 7.535, 8.28], [6.677, 3.134, 5.464], [2.578, 7.79, 7.626], [4.632, 2.322, 3.582], [10.03, 10.274, 10.113], [8.409, 2.094, 9.551], [7.607, 8.673, 5.768], [1.931, 5.722, 9.584], [5.69, 1.353, 9.715], [7.206, 5.096, 3.652], [8.429, 3.483, 7.373], [1.653, 2.056, 5.853], [4.782, 3.584, 0.646], [8.278, 8.106, 10.617], [9.706, 7.516, 7.661], [10.547, 1.932, 8.037], [10.47, 8.902, 1.632], [4.635, 8.476, 2.687], [10.603, 3.806, 5.512], [2.61, 2.949, 8.545], [4.599, 10.671, 1.057], [1.336, 0.123, 4.315], [2.541, 1.968, 1.423], [8.908, 3.112, 3.344], [1.086, 3.285, 3.423], [2.668, 5.627, 4.505], [10.245, 1.703, 1.302], [5.542, 8.52, 0.164], [9.242, 1.572, 5.652], [7.224, 5.118, 9.18], [0.476, 6.595, 5.861], [4.729, 5.84, 10.096], [0.507, 7.98, 9.775], [9.891, 5.86, 10.474], [2.362, 5.182, 7.089], [10.61, 4.882, 7.993], [4.839, 10.133, 8.547], [9.463, 5.789, 4.204], [2.685, 8.43, 4.56], [4.437, 10.629, 4.599], [2.967, 9.157, 10.113], [7.974, 10.351, 1.254], [4.906, 5.763, 7.234], [4.319, 1.608, 6.503], [4.659, 5.736, 2.344], [10.675, 5.014, 1.997], [4.644, 8.684, 6.367], [4.925, 7.053, 4.593], [10.036, 8.867, 4.704], [6.606, 1.705, 1.189], [1.095, 7.041, 2.909], [6.92, 0.419, 6.522], [2.966, 7.179, 0.991], [7.083, 6.019, 1.221]], "Zr": [[4.088, 1.485, 8.442], [0.995, 3.358, 7.295], [9.265, 4.315, 9.402], [6.353, 10.487, 10.765], [4.442, 1.82, 1.755], [0.835, 6.677, 8.03], [6.45, 3.153, 10.319]]}}, "structure_relaxed_by_dft": {"cubic_cell_side_angstrom": 10.771, "positions_angstrom": {"Al": [[3.955, 5.295, 0.801], [6.677, 5.888, 7.57], [4.456, 8.869, 4.482], [8.688, 8.713, 1.493], [3.228, 9.274, 8.442], [3.882, 8.957, 1.032]], "Hf": [[6.28, 9.31, 7.302], [1.03, 3.135, 1.305], [1.006, 6.325, 0.525], [0.146, 1.847, 4.396], [0.651, 5.26, 4.101], [8.286, 1.686, 7.355], [8.576, 4.807, 2.176], [9.063, 9.014, 8.904], [3.176, 6.903, 3.031], [0.817, 9.115, 3.372], [9.32, 7.227, 5.688], [6.586, 6.931, 10.333], [2.795, 0.368, 5.702], [5.765, 1.461, 4.93], [6.292, 6.682, 3.109], [8.42, 4.103, 5.307], [8.648, 10.333, 5.171], [3.724, 4.768, 8.625], [10.312, 1.428, 9.936], [3.421, 6.726, 6.101], [1.132, 9.71, 0.145], [8.396, 1.279, 2.285]], "O": [[9.158, 10.359, 7.316], [7.271, 0.51, 3.894], [2.49, 10.665, 7.586], [9.799, 0.279, 3.474], [2.205, 9.466, 1.89], [7.801, 5.865, 6.235], [2.276, 4.775, 1.224], [8.262, 3.858, 0.456], [7.277, 9.986, 9.05], [1.373, 0.777, 10.164], [7.859, 7.93, 2.832], [0.135, 3.391, 10.227], [5.206, 3.313, 8.551], [6.79, 7.537, 8.293], [6.978, 2.794, 5.754], [2.577, 7.799, 7.674], [4.851, 2.406, 3.494], [9.979, 10.218, 10.127], [8.176, 2.027, 9.401], [7.641, 8.628, 5.805], [2.053, 5.673, 9.619], [5.333, 1.377, 10.022], [7.157, 5.007, 3.721], [8.534, 3.692, 7.375], [1.686, 2.061, 5.788], [4.745, 3.64, 0.576], [8.31, 8.032, 10.642], [9.76, 7.579, 7.667], [10.43, 2.023, 7.996], [10.448, 8.914, 1.665], [4.643, 8.414, 2.715], [10.576, 3.785, 5.456], [2.631, 2.947, 8.544], [4.659, 10.628, 1.267], [1.373, 0.108, 4.298], [2.527, 1.928, 1.507], [8.846, 3.068, 3.336], [0.971, 3.31, 3.311], [2.642, 5.586, 4.507], [10.142, 1.715, 1.252], [5.526, 8.514, 0.18], [9.34, 1.505, 5.629], [7.224, 5.153, 9.161], [0.503, 6.559, 5.836], [4.767, 5.854, 10.069], [0.713, 8.026, 9.864], [10.145, 5.985, 10.085], [2.405, 5.175, 7.114], [10.694, 4.868, 7.885], [4.795, 10.148, 8.494], [9.444, 5.777, 4.161], [2.665, 8.389, 4.56], [4.417, 10.618, 4.551], [3.0, 9.318, 10.185], [7.938, 10.306, 1.266], [4.921, 5.784, 7.234], [4.308, 1.593, 6.455], [4.671, 5.706, 2.333], [10.566, 5.054, 1.836], [4.625, 8.684, 6.322], [4.885, 6.994, 4.614], [10.07, 8.858, 4.763], [6.698, 1.788, 1.195], [1.095, 7.002, 2.861], [6.854, 0.335, 6.494], [3.021, 7.153, 0.977], [7.074, 5.996, 1.267]], "Zr": [[4.054, 1.474, 8.445], [1.021, 3.326, 7.268], [9.29, 4.382, 9.3], [6.3, 10.484, 0.029], [4.462, 1.856, 1.671], [0.839, 6.647, 8.16], [6.466, 3.167, 10.282]]}}, "run_times": ["melt and quench on the learned potential PET-MAD-S 1.6 (with VASP's single points, to correct its pressure), 6 runs (102 atoms): 7,606 to 7,983 s each on 4 vCPUs (AMD EPYC).", "r²SCAN+rVV10 relaxation in VASP, 6 runs (102 atoms): 493 to 1,120 s each on 16 vCPUs (AMD EPYC).", "r²SCAN response to a field in VASP, 4 runs (102 atoms): 883 to 2,262 s each on 16 vCPUs (AMD EPYC, Intel Xeon).", "r²SCAN+rVV10 force constants in VASP, 4 runs (102 atoms): 471 to 853 s each on 16 vCPUs (AMD EPYC, Intel Xeon).", "r²SCAN+rVV10 elastic constants in VASP, 6 runs (102 atoms): 780 to 1,190 s each on 16 vCPUs (AMD EPYC, Intel Xeon).", "HSE06 levels in VASP, 4 runs (102 atoms): 171 to 237 s each on 16 vCPUs (AMD EPYC, Intel Xeon).", "r²SCAN optical spectrum in VASP, 4 runs (102 atoms): 863 to 1,766 s each on 16 vCPUs (AMD EPYC)."]}